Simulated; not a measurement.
{"formula": "V8Ga", "space_group": "I4/mmm", "property": "electric field gradients and quadrupole couplings", "method": {"name": "r²SCAN", "program": "dft", "known_error": "In our tests on 74 crystals, none a known magnet or with a U, 83 quadrupole couplings lay typically 10% from the measured ones, but small ones can be far off, and in four salts with nearly degenerate d orbitals Fe's Mössbauer splittings were mostly 1.6 to 3 times too large."}, "notes": ["The gradients are for atoms at rest. Vzz is the tensor's principal value of largest size. A coupling is the size of eQVzz/h, for the isotope's tabulated quadrupole moment Q (Stone, IAEA, INDC(NDS)-0833, 2021). A site's number counts its element's sites in the structure's order.", "The gradients are those of the magnetic state, whose order, uneven filling of the orbitals or slight distortion can give a site a gradient or an asymmetry that the structure's symmetry forbids. Where it makes a site's atoms differ, the largest is given. An NQR line leaves out the hyperfine field of that order, which would split it."], "caution": "Some of these results are doubtful; see the notes after them.", "structure": {"cell": {"a": 8.929, "c": 3.059}, "sites": [["V", "8h", 0.3297, 0.3297, 0], ["V", "8i", 0.3357, 0, 0], ["Ga", "2a", 0, 0, 0]], "relaxed_in": "r²SCAN", "starting_structure": "a calculated one from the Alexandria database"}, "values": {"sites": {"V1": {"Vzz_1e21_V_per_m2": -2.15, "asymmetry": 0.43, "isotope": "51V", "quadrupole_coupling_size_MHz": 2.7, "highest_NQR_line_MHz": 0.568}, "V2": {"Vzz_1e21_V_per_m2": 2.03, "asymmetry": 0.42, "isotope": "51V", "quadrupole_coupling_size_MHz": 2.56, "highest_NQR_line_MHz": 0.538}, "Ga": {"Vzz_1e21_V_per_m2": 3.03, "asymmetry": 0.25, "Vzz_axis": "along c", "isotope": "69Ga", "quadrupole_coupling_size_MHz": 12.5, "highest_NQR_line_MHz": 6.33}}}, "ground_state": {"method": "r²SCAN", "program": "dft", "energy_above_hull_meV_per_atom": 34, "magnetic_order": "antiferromagnetic"}, "notes_on_the_results": {"notes": ["By Löwdin's projections, Ga's p orbital along the axis of Vzz holds 0.86 electrons, and the two across it 1.02 each on average. These counts move charge from anions to cations, so they compare only between sites with like neighbours, and to about 0.03 electron. In our tests an imbalance of under 0.2 electron followed the gradient poorly.", "At V1 and V2, a coarser mesh of k-points may change the gradient by up to a quarter, or by 0.04 × 10²¹ V/m² where it is small.", "The remaining notes are on the crystal's structure and ground state.", "DFT often gives a metal weak moments that the real one lacks, so this one's may not be real.", "In its magnetic order, a distortion strains the crystal by up to 0.7% and shifts atoms by up to 0.01 Å, which is averaged out in the structure that is given."]}, "run_times": {"this_property": ["r²SCAN single point with electric field gradients, 2 runs (18 atoms, spin-polarised): 2.2 min (384 k-points) and 7.7 min (768 k-points) on 16 vCPUs (AMD EPYC).", "r²SCAN single point (18 atoms, 384 k-points, spin-polarised): 3.2 min on 16 vCPUs (AMD EPYC).", "Together these used 3.5 vCPU-hours."]}}